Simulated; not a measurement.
{"material": "amorphous Ga₀.₆Hf₀.₄O₁.₇ on AlGaAs₂", "family": "amorphous insulators on silicon, germanium and other cubic channels", "design": {"channel": "AlGaAs2", "host": "Ga", "guest": "Hf", "share": 0.4, "nitrogen": 0}, "what": "one periodic stack of amorphous Ga₀.₆Hf₀.₄O₁.₇ and AlGaAs₂(001), with two interfaces", "formula": "Al24Ga56Hf21As40O102", "method": "A stack is periodic, with two abrupt interfaces on AlGaAs₂(001), and has no native oxide, interlayer, hydrogen or fixed charge. Both of the channel's faces end in Al and Ga. The insulator has just enough extra anions to take the electrons of the faces' cut bonds. The channel is an unstrained, ordered cell of eight atoms, and not a random alloy. The insulator was melted and quenched between the faces by the learned potential PET-MAD, with every mass set to 25 u, under restraints that keep the channel whole, its back bonds free of anions, the anions apart and the film unpolarised. Then r²SCAN relaxed it for up to about eight steps at one k-point, with the channel's inner planes held, and lined up the two sides by the potentials at their atoms. The insulator's edges are medians over 6 cells of the glass alone, which PET-MAD quenched and r²SCAN relaxed. They are from PBE0 with 1/ε∞ of exact exchange, in one snapshot of PET-MAD's zero-point and 300 K vibrations. The channel's edges are HSE06's at r²SCAN's lattice, with the valence edge raised as spin–orbit coupling raises r²SCAN's. The code is our DFT code, but for the channel's lattice and spin–orbit shift and the glass's ε∞, which are VASP's.", "check_against_measurements": {"summary": "This method failed its check, against internal photoemission from one group on 12 channels and photoemission from seven groups on silicon. Between channels, a change in the insulator's conduction edge over the channel's valence edge was 0.68 eV off (root mean square), where 0.5 was allowed and predicting no change gives 0.70. A change of insulator was 0.69 eV off for electrons, against 0.64, and 0.87 for holes, against 0.92. Without silica, both were about twice as far off as predicting no change. Against internal photoemission, the conduction edges of insulators other than silica lay 0.5 eV too low on silicon, on average, and 0.5 eV too high on germanium. Barriers for holes were 0.7 eV too high on average, and Al₂O₃'s and HfO₂'s on silicon 0.9 to 2.3 eV too high. Nine of the alloy channels weren't compared, SiGe among them. The channel's gap, which the barrier for electrons subtracts, is unchecked, as are the density, the permittivity and the bonds.", "properties": {}}, "caveats": ["The potential feels no long-range field, and it sets where the ions near the interface end up, and so the interface's dipole. Melting eight pairs again in r²SCAN moved their mean barriers by up to 0.7 eV, and the standard errors leave that out.", "A stack has a gap if r²SCAN gives it over 0.3 eV at its one k-point. The others are averaged in, and the mean is unsound if they are the majority.", "By our own rule, a cell is partly crystallised if its cations' strongest Bragg peak is over half a perfect crystal's. Glassy ones have 0.15 to 0.4 of it, and some lie between.", "The hybrid's gaps of these glasses can miss those of real films by about 2 eV either way. Silica's is 9.9 eV against a measured 8.9 (Afanas'ev and Stesmans, 2000)."], "this_stack": {"electron_barrier_ev": 0.456, "hole_barrier_ev": 3.137, "r2scan_gap_at_one_k_point_ev": 1.759}, "mean_of_all_stacks": {"electron_barrier_ev": 0.3, "hole_barrier_ev": 3.294, "percent_with_a_gap": 100.0}, "partly_crystallised": false, "strongest_bragg_peak_of_the_cations": 0.206, "mean_atom_of_the_channel_faces": {"bonds_to_insulator_anions": 1.938, "bonds_to_insulator_cations": 0.25, "bonds_along_the_face": 0.0, "share_with_under_four_bonds": 0.062}, "largest_force_left_ev_angstrom": 0.037, "quench_ps": 14.7, "structure_from_learned_potential": {"lattice_angstrom": [[11.347, 0.0, 0.0], [0.0, 11.347, 0.0], [0.0, 0.0, 32.637]], "sites_fractional": [["Al", 0.9849, 0.9728, 0.4321], ["Ga", 0.2727, 0.2635, 0.4306], ["Al", 0.0113, 0.5326, 0.4451], ["Ga", 0.2285, 0.7307, 0.4261], ["Al", 0.5436, 0.0185, 0.4371], ["Ga", 0.7373, 0.2275, 0.4326], ["Al", 0.4808, 0.462, 0.444], ["Ga", 0.7835, 0.7533, 0.4357], ["As", 0.1201, 0.3828, 0.3977], ["As", 0.3854, 0.1178, 0.3925], ["As", 0.126, 0.8769, 0.3854], ["As", 0.3816, 0.612, 0.3955], ["As", 0.6174, 0.3701, 0.3933], ["As", 0.8788, 0.1171, 0.3909], ["As", 0.6382, 0.8695, 0.3934], ["As", 0.8779, 0.6104, 0.3912], ["Al", 0.0019, 0.2519, 0.3503], ["Ga", 0.2552, 0.0042, 0.3469], ["Al", 0.996, 0.7446, 0.3472], ["Ga", 0.248, 0.4984, 0.3494], ["Al", 0.4993, 0.2488, 0.3478], ["Ga", 0.7514, 0.996, 0.3476], ["Al", 0.5031, 0.7487, 0.3507], ["Ga", 0.7435, 0.4945, 0.3493], ["As", 0.1246, 0.125, 0.3042], ["As", 0.3754, 0.375, 0.3042], ["As", 0.1246, 0.625, 0.3042], ["As", 0.3754, 0.875, 0.3042], ["As", 0.6246, 0.125, 0.3042], ["As", 0.8754, 0.375, 0.3042], ["As", 0.6246, 0.625, 0.3042], ["As", 0.8754, 0.875, 0.3042], ["Al", 0.0, 0.0, 0.2608], ["Ga", 0.25, 0.25, 0.2608], ["Al", 0.0, 0.5, 0.2608], ["Ga", 0.25, 0.75, 0.2608], ["Al", 0.5, 0.0, 0.2608], ["Ga", 0.75, 0.25, 0.2608], ["Al", 0.5, 0.5, 0.2608], ["Ga", 0.75, 0.75, 0.2608], ["As", 0.1246, 0.375, 0.2173], ["As", 0.3754, 0.125, 0.2173], ["As", 0.1246, 0.875, 0.2173], ["As", 0.3754, 0.625, 0.2173], ["As", 0.6246, 0.375, 0.2173], ["As", 0.8754, 0.125, 0.2173], ["As", 0.6246, 0.875, 0.2173], ["As", 0.8754, 0.625, 0.2173], ["Al", 0.0, 0.25, 0.1738], ["Ga", 0.25, 0.0, 0.1738], ["Al", 0.0, 0.75, 0.1738], ["Ga", 0.25, 0.5, 0.1738], ["Al", 0.5, 0.25, 0.1738], ["Ga", 0.75, 0.0, 0.1738], ["Al", 0.5, 0.75, 0.1738], ["Ga", 0.75, 0.5, 0.1738], ["As", 0.1246, 0.125, 0.1304], ["As", 0.3754, 0.375, 0.1304], ["As", 0.1246, 0.625, 0.1304], ["As", 0.3754, 0.875, 0.1304], ["As", 0.6246, 0.125, 0.1304], ["As", 0.8754, 0.375, 0.1304], ["As", 0.6246, 0.625, 0.1304], ["As", 0.8754, 0.875, 0.1304], ["Al", 0.0016, 0.9992, 0.091], ["Ga", 0.2509, 0.2494, 0.0853], ["Al", 0.0018, 0.5012, 0.0845], ["Ga", 0.247, 0.7519, 0.0873], ["Al", 0.492, 0.0098, 0.0871], ["Ga", 0.7409, 0.259, 0.0872], ["Al", 0.5052, 0.4984, 0.086], ["Ga", 0.7514, 0.7423, 0.0852], ["As", 0.1283, 0.3729, 0.0407], ["As", 0.3734, 0.1287, 0.0378], ["As", 0.1215, 0.8848, 0.047], ["As", 0.3788, 0.6284, 0.0461], ["As", 0.6268, 0.3803, 0.0384], ["As", 0.8742, 0.126, 0.0521], ["As", 0.61, 0.8752, 0.0468], ["As", 0.8854, 0.6293, 0.0374], ["Al", 0.9886, 0.2394, 0.0049], ["Ga", 0.2428, 0.9957, 0.9965], ["Al", 0.9808, 0.801, 0.9985], ["Ga", 0.2706, 0.4948, 0.0017], ["Al", 0.475, 0.2792, 0.9949], ["Ga", 0.7719, 0.9742, 0.0176], ["Al", 0.4671, 0.7798, 0.0014], ["Ga", 0.7915, 0.4729, 0.9958], ["O", 0.88, 0.0263, 0.8055], ["Ga", 0.2348, 0.7486, 0.9576], ["Hf", 0.2526, 0.2473, 0.7531], ["O", 0.1911, 0.8482, 0.6807], ["O", 0.5415, 0.4944, 0.7318], ["O", 0.1109, 0.4207, 0.6356], ["Hf", 0.4644, 0.3989, 0.9174], ["Ga", 0.8971, 0.0458, 0.7512], ["O", 0.9957, 0.2097, 0.8802], ["O", 0.6106, 0.8806, 0.8751], ["O", 0.1204, 0.1399, 0.5578], ["O", 0.4686, 0.6856, 0.8656], ["O", 0.364, 0.9002, 0.8351], ["Hf", 0.9621, 0.5353, 0.651], ["O", 0.0754, 0.784, 0.9573], ["Ga", 0.7765, 0.3002, 0.7641], ["Ga", 0.4893, 0.8308, 0.7446], ["Hf", 0.5334, 0.3342, 0.698], ["Hf", 0.9198, 0.3136, 0.9247], ["O", 0.3012, 0.0031, 0.5294], ["O", 0.7098, 0.8629, 0.6381], ["O", 0.2364, 0.5855, 0.9544], ["O", 0.5684, 0.9399, 0.7799], ["O", 0.8009, 0.6226, 0.6606], ["Hf", 0.6426, 0.6117, 0.524], ["Ga", 0.3052, 0.0568, 0.8341], ["O", 0.2523, 0.1157, 0.7089], ["Hf", 0.6107, 0.7296, 0.9051], ["Hf", 0.6662, 0.5905, 0.7032], ["O", 0.9831, 0.1955, 0.6386], ["O", 0.0925, 0.8359, 0.8351], ["O", 0.9665, 0.5111, 0.497], ["O", 0.779, 0.7194, 0.9146], ["O", 0.1879, 0.6438, 0.6419], ["Ga", 0.7735, 0.3635, 0.5822], ["O", 0.226, 0.4591, 0.7672], ["O", 0.4319, 0.4921, 0.8043], ["Ga", 0.0802, 0.8178, 0.8962], ["O", 0.4714, 0.2333, 0.6487], ["O", 0.4576, 0.7002, 0.7754], ["O", 0.9636, 0.7689, 0.6238], ["Hf", 0.4883, 0.3658, 0.603], ["Hf", 0.2569, 0.811, 0.6251], ["O", 0.5035, 0.1606, 0.7243], ["O", 0.3259, 0.4488, 0.8848], ["Hf", 0.3999, 0.0844, 0.6756], ["O", 0.0938, 0.6615, 0.4516], ["O", 0.0037, 0.759, 0.5355], ["Hf", 0.199, 0.9559, 0.7369], ["O", 0.005, 0.1767, 0.9565], ["O", 0.1608, 0.9136, 0.59], ["O", 0.9166, 0.8451, 0.4517], ["Ga", 0.2872, 0.4393, 0.8231], ["O", 0.6309, 0.3019, 0.5803], ["O", 0.0321, 0.9857, 0.7321], ["Hf", 0.7082, 0.4445, 0.8805], ["Hf", 0.037, 0.4347, 0.7527], ["O", 0.8525, 0.304, 0.4613], ["O", 0.745, 0.0128, 0.7244], ["Ga", 0.1639, 0.0776, 0.5061], ["Hf", 0.2468, 0.4734, 0.6776], ["O", 0.3831, 0.3988, 0.9777], ["Ga", 0.3255, 0.7556, 0.8565], ["O", 0.7574, 0.622, 0.7504], ["O", 0.1392, 0.4072, 0.8473], ["Ga", 0.5109, 0.25, 0.8224], ["Ga", 0.5238, 0.6164, 0.8185], ["O", 0.3748, 0.3623, 0.4643], ["O", 0.2388, 0.799, 0.48], ["O", 0.3599, 0.3639, 0.712], ["O", 0.5034, 0.7424, 0.5362], ["O", 0.2184, 0.2132, 0.4835], ["O", 0.8823, 0.2037, 0.7345], ["O", 0.0675, 0.9795, 0.4794], ["O", 0.7457, 0.6909, 0.4855], ["O", 0.0384, 0.6561, 0.8927], ["Ga", 0.807, 0.7443, 0.6202], ["O", 0.6705, 0.5739, 0.8328], ["Ga", 0.9663, 0.1464, 0.5815], ["O", 0.0032, 0.5521, 0.586], ["O", 0.3314, 0.8469, 0.9875], ["O", 0.3232, 0.6138, 0.7068], ["O", 0.8723, 0.4141, 0.7838], ["O", 0.8655, 0.7628, 0.8251], ["Ga", 0.7141, 0.01, 0.6671], ["O", 0.2454, 0.1837, 0.6353], ["O", 0.0545, 0.4265, 0.9267], ["O", 0.6351, 0.1244, 0.4554], ["Ga", 0.889, 0.6115, 0.9064], ["O", 0.8637, 0.888, 0.9869], ["O", 0.8659, 0.5132, 0.8609], ["O", 0.7504, 0.1514, 0.6486], ["O", 0.3553, 0.2822, 0.8045], ["O", 0.8163, 0.4876, 0.9374], ["O", 0.9906, 0.9525, 0.8908], ["O", 0.586, 0.5251, 0.9169], ["O", 0.2434, 0.7894, 0.9032], ["O", 0.88, 0.3368, 0.9883], ["Ga", 0.5273, 0.9467, 0.8359], ["O", 0.1908, 0.02, 0.9456], ["O", 0.3712, 0.2441, 0.5622], ["Hf", 0.1855, 0.5336, 0.5864], ["Ga", 0.0557, 0.7982, 0.4841], ["Hf", 0.8388, 0.6043, 0.805], ["Ga", 0.1184, 0.7042, 0.8034], ["Ga", 0.5532, 0.8316, 0.6537], ["O", 0.0861, 0.5672, 0.7039], ["O", 0.7712, 0.2928, 0.8946], ["Ga", 0.9111, 0.6164, 0.5433], ["O", 0.7738, 0.6831, 0.5695], ["O", 0.9125, 0.9987, 0.5783], ["O", 0.5684, 0.4472, 0.6528], ["O", 0.2286, 0.4434, 0.5385], ["O", 0.2798, 0.6894, 0.5713], ["Hf", 0.3777, 0.8531, 0.5101], ["O", 0.5768, 0.7464, 0.702], ["Ga", 0.1204, 0.2603, 0.6549], ["O", 0.015, 0.5903, 0.7857], ["O", 0.4676, 0.1002, 0.8396], ["O", 0.7776, 0.4765, 0.5391], ["O", 0.0953, 0.2699, 0.7831], ["Ga", 0.4381, 0.6554, 0.5799], ["Hf", 0.2788, 0.0967, 0.5848], ["O", 0.6486, 0.2145, 0.7882], ["O", 0.4399, 0.755, 0.6256], ["Ga", 0.1801, 0.7026, 0.7064], ["O", 0.553, 0.3521, 0.863], ["O", 0.8947, 0.2764, 0.5555], ["O", 0.4708, 0.9262, 0.4707], ["O", 0.5364, 0.7485, 0.957], ["O", 0.3559, 0.9796, 0.6247], ["O", 0.8431, 0.4032, 0.6308], ["Ga", 0.9375, 0.9068, 0.835], ["O", 0.1824, 0.777, 0.7576], ["O", 0.195, 0.1305, 0.865], ["Ga", 0.8778, 0.374, 0.5078], ["O", 0.5226, 0.2556, 0.9455], ["Ga", 0.0991, 0.2488, 0.8402], ["O", 0.9333, 0.4222, 0.6998], ["Ga", 0.0794, 0.0862, 0.9115], ["Ga", 0.6166, 0.0779, 0.7535], ["Hf", 0.1614, 0.5218, 0.8965], ["O", 0.3817, 0.9252, 0.7196], ["Ga", 0.3063, 0.3214, 0.5162], ["O", 0.5525, 0.9857, 0.6703], ["Ga", 0.3932, 0.5444, 0.7517], ["O", 0.2325, 0.6307, 0.8369], ["Hf", 0.8463, 0.2723, 0.6751], ["O", 0.1434, 0.3285, 0.7066], ["O", 0.3282, 0.4633, 0.6219], ["Ga", 0.0047, 0.8697, 0.5815], ["O", 0.5529, 0.5274, 0.4834], ["O", 0.5265, 0.5265, 0.572], ["O", 0.2469, 0.0729, 0.7823], ["O", 0.7086, 0.3395, 0.713]]}, "structure_after_r2scan": {"lattice_angstrom": [[11.347, 0.0, 0.0], [0.0, 11.347, 0.0], [0.0, 0.0, 32.637]], "sites_fractional": [["Al", 0.9851, 0.9743, 0.4309], ["Ga", 0.2719, 0.267, 0.4296], ["Al", 0.009, 0.5354, 0.4441], ["Ga", 0.2285, 0.7324, 0.4258], ["Al", 0.541, 0.0228, 0.4357], ["Ga", 0.7362, 0.2301, 0.4316], ["Al", 0.4802, 0.4658, 0.4425], ["Ga", 0.7815, 0.7578, 0.4351], ["As", 0.1198, 0.3854, 0.3973], ["As", 0.3828, 0.1205, 0.3922], ["As", 0.1266, 0.8776, 0.3849], ["As", 0.3812, 0.6156, 0.3953], ["As", 0.6175, 0.3725, 0.3927], ["As", 0.8786, 0.1194, 0.3907], ["As", 0.6376, 0.8726, 0.3931], ["As", 0.8756, 0.6136, 0.391], ["Al", 0.0024, 0.2529, 0.35], ["Ga", 0.2553, 0.005, 0.3463], ["Al", 0.9958, 0.745, 0.347], ["Ga", 0.2488, 0.5, 0.3492], ["Al", 0.4996, 0.2499, 0.3476], ["Ga", 0.7521, 0.9973, 0.3472], ["Al", 0.5036, 0.7503, 0.3503], ["Ga", 0.7441, 0.4953, 0.3488], ["As", 0.1246, 0.125, 0.3042], ["As", 0.3754, 0.375, 0.3042], ["As", 0.1246, 0.625, 0.3042], ["As", 0.3754, 0.875, 0.3042], ["As", 0.6246, 0.125, 0.3042], ["As", 0.8754, 0.375, 0.3042], ["As", 0.6246, 0.625, 0.3042], ["As", 0.8754, 0.875, 0.3042], ["Al", 0.0, 0.0, 0.2608], ["Ga", 0.25, 0.25, 0.2608], ["Al", 0.0, 0.5, 0.2608], ["Ga", 0.25, 0.75, 0.2608], ["Al", 0.5, 0.0, 0.2608], ["Ga", 0.75, 0.25, 0.2608], ["Al", 0.5, 0.5, 0.2608], ["Ga", 0.75, 0.75, 0.2608], ["As", 0.1246, 0.375, 0.2173], ["As", 0.3754, 0.125, 0.2173], ["As", 0.1246, 0.875, 0.2173], ["As", 0.3754, 0.625, 0.2173], ["As", 0.6246, 0.375, 0.2173], ["As", 0.8754, 0.125, 0.2173], ["As", 0.6246, 0.875, 0.2173], ["As", 0.8754, 0.625, 0.2173], ["Al", 0.0, 0.25, 0.1738], ["Ga", 0.25, 0.0, 0.1738], ["Al", 0.0, 0.75, 0.1738], ["Ga", 0.25, 0.5, 0.1738], ["Al", 0.5, 0.25, 0.1738], ["Ga", 0.75, 0.0, 0.1738], ["Al", 0.5, 0.75, 0.1738], ["Ga", 0.75, 0.5, 0.1738], ["As", 0.1246, 0.125, 0.1304], ["As", 0.3754, 0.375, 0.1304], ["As", 0.1246, 0.625, 0.1304], ["As", 0.3754, 0.875, 0.1304], ["As", 0.6246, 0.125, 0.1304], ["As", 0.8754, 0.375, 0.1304], ["As", 0.6246, 0.625, 0.1304], ["As", 0.8754, 0.875, 0.1304], ["Al", 0.0008, 0.9996, 0.0903], ["Ga", 0.2509, 0.2492, 0.085], ["Al", 0.0012, 0.5013, 0.0843], ["Ga", 0.2467, 0.7523, 0.0873], ["Al", 0.4925, 0.009, 0.0866], ["Ga", 0.7403, 0.2589, 0.0873], ["Al", 0.5036, 0.4992, 0.0855], ["Ga", 0.7515, 0.7428, 0.0853], ["As", 0.1264, 0.3721, 0.04], ["As", 0.3722, 0.1277, 0.0367], ["As", 0.1209, 0.8836, 0.046], ["As", 0.3763, 0.6289, 0.0447], ["As", 0.6245, 0.3788, 0.0376], ["As", 0.8712, 0.1249, 0.0512], ["As", 0.6095, 0.8729, 0.0461], ["As", 0.8837, 0.6294, 0.0368], ["Al", 0.9854, 0.2391, 0.0044], ["Ga", 0.2408, 0.9942, 0.9952], ["Al", 0.979, 0.7998, 0.9978], ["Ga", 0.2673, 0.495, 0.0003], ["Al", 0.4729, 0.2785, 0.9938], ["Ga", 0.7704, 0.9728, 0.016], ["Al", 0.4656, 0.7806, 0.0003], ["Ga", 0.788, 0.4722, 0.9955], ["O", 0.8812, 0.0292, 0.8041], ["Ga", 0.2332, 0.7474, 0.9563], ["Hf", 0.2457, 0.2444, 0.7514], ["O", 0.1869, 0.8509, 0.6785], ["O", 0.5254, 0.4932, 0.7294], ["O", 0.1041, 0.4214, 0.6348], ["Hf", 0.4586, 0.3985, 0.9167], ["Ga", 0.8926, 0.0468, 0.7497], ["O", 0.9915, 0.2094, 0.8796], ["O", 0.6061, 0.8766, 0.8722], ["O", 0.1169, 0.1452, 0.5561], ["O", 0.4599, 0.684, 0.8654], ["O", 0.3581, 0.8995, 0.8328], ["Hf", 0.9553, 0.5337, 0.6504], ["O", 0.0736, 0.7824, 0.9564], ["Ga", 0.7691, 0.3035, 0.7626], ["Ga", 0.4852, 0.8284, 0.7429], ["Hf", 0.5248, 0.332, 0.6968], ["Hf", 0.9151, 0.3137, 0.9241], ["O", 0.3003, 0.0095, 0.528], ["O", 0.7056, 0.862, 0.6373], ["O", 0.2348, 0.5839, 0.9517], ["O", 0.5631, 0.9384, 0.7782], ["O", 0.7963, 0.6238, 0.6595], ["Hf", 0.6393, 0.6158, 0.5228], ["Ga", 0.2992, 0.0558, 0.8325], ["O", 0.2476, 0.1135, 0.7067], ["Hf", 0.6058, 0.7278, 0.9037], ["Hf", 0.6605, 0.5788, 0.7018], ["O", 0.9724, 0.1977, 0.6368], ["O", 0.0874, 0.8355, 0.8335], ["O", 0.9617, 0.5166, 0.4962], ["O", 0.7742, 0.7164, 0.912], ["O", 0.1817, 0.6474, 0.6408], ["Ga", 0.7662, 0.3659, 0.5805], ["O", 0.2225, 0.4569, 0.7652], ["O", 0.4254, 0.4929, 0.8034], ["Ga", 0.0756, 0.8183, 0.8959], ["O", 0.4646, 0.2319, 0.6469], ["O", 0.4501, 0.7011, 0.775], ["O", 0.9589, 0.7791, 0.6225], ["Hf", 0.4828, 0.3669, 0.6016], ["Hf", 0.2521, 0.8147, 0.623], ["O", 0.5035, 0.1586, 0.7224], ["O", 0.3196, 0.4416, 0.8829], ["Hf", 0.3973, 0.0821, 0.6746], ["O", 0.0936, 0.6631, 0.4509], ["O", 0.9996, 0.7635, 0.5339], ["Hf", 0.1925, 0.9544, 0.7348], ["O", 0.0024, 0.1777, 0.9557], ["O", 0.1564, 0.9166, 0.5877], ["O", 0.9161, 0.8475, 0.4504], ["Ga", 0.2837, 0.4335, 0.8218], ["O", 0.6245, 0.3022, 0.5788], ["O", 0.0264, 0.9894, 0.7288], ["Hf", 0.7037, 0.4444, 0.8797], ["Hf", 0.0305, 0.4341, 0.752], ["O", 0.8499, 0.3113, 0.4596], ["O", 0.7413, 0.0085, 0.7238], ["Ga", 0.1624, 0.0815, 0.5049], ["Hf", 0.2409, 0.4705, 0.6773], ["O", 0.3798, 0.3982, 0.9766], ["Ga", 0.3186, 0.7562, 0.8552], ["O", 0.7476, 0.6111, 0.7497], ["O", 0.133, 0.4073, 0.8446], ["Ga", 0.5068, 0.2486, 0.8216], ["Ga", 0.5165, 0.6164, 0.8185], ["O", 0.3733, 0.3665, 0.4628], ["O", 0.238, 0.8032, 0.4793], ["O", 0.3506, 0.3544, 0.7088], ["O", 0.4997, 0.7456, 0.5349], ["O", 0.2163, 0.2177, 0.4822], ["O", 0.8709, 0.2042, 0.7327], ["O", 0.0676, 0.9825, 0.478], ["O", 0.7429, 0.6953, 0.4848], ["O", 0.0336, 0.657, 0.8908], ["Ga", 0.8047, 0.7454, 0.6194], ["O", 0.6641, 0.5764, 0.8324], ["Ga", 0.9623, 0.1515, 0.5789], ["O", 0.9979, 0.5555, 0.5854], ["O", 0.3294, 0.8464, 0.9857], ["O", 0.3144, 0.6129, 0.7056], ["O", 0.868, 0.4132, 0.7828], ["O", 0.8592, 0.7665, 0.8217], ["Ga", 0.7081, 0.0072, 0.6668], ["O", 0.2346, 0.1883, 0.6329], ["O", 0.0468, 0.4295, 0.9233], ["O", 0.6321, 0.1288, 0.4542], ["Ga", 0.8863, 0.6093, 0.9057], ["O", 0.8639, 0.8883, 0.9852], ["O", 0.8605, 0.5147, 0.8592], ["O", 0.7355, 0.1534, 0.6503], ["O", 0.3518, 0.2799, 0.8021], ["O", 0.8119, 0.4867, 0.9363], ["O", 0.9872, 0.9532, 0.8895], ["O", 0.5799, 0.5247, 0.9158], ["O", 0.2389, 0.791, 0.9019], ["O", 0.8771, 0.3365, 0.9874], ["Ga", 0.521, 0.945, 0.8344], ["O", 0.1886, 0.0212, 0.9441], ["O", 0.3684, 0.2499, 0.5607], ["Hf", 0.1808, 0.5354, 0.5861], ["Ga", 0.0552, 0.8013, 0.4828], ["Hf", 0.8327, 0.6059, 0.8042], ["Ga", 0.1123, 0.7043, 0.8017], ["Ga", 0.5503, 0.8264, 0.6534], ["O", 0.0788, 0.5664, 0.7024], ["O", 0.7686, 0.2931, 0.8925], ["Ga", 0.9088, 0.6216, 0.5422], ["O", 0.7714, 0.6846, 0.5686], ["O", 0.9082, 0.0047, 0.5745], ["O", 0.5657, 0.4444, 0.6516], ["O", 0.2252, 0.4469, 0.5379], ["O", 0.2739, 0.6909, 0.5704], ["Hf", 0.3763, 0.8593, 0.509], ["O", 0.5717, 0.7391, 0.7011], ["Ga", 0.1101, 0.2605, 0.654], ["O", 0.0083, 0.5911, 0.784], ["O", 0.4624, 0.0987, 0.8375], ["O", 0.7693, 0.4779, 0.5375], ["O", 0.0886, 0.2683, 0.7816], ["Ga", 0.4328, 0.6587, 0.5781], ["Hf", 0.2755, 0.1031, 0.5835], ["O", 0.6431, 0.2149, 0.7864], ["O", 0.4348, 0.758, 0.6238], ["Ga", 0.1722, 0.703, 0.703], ["O", 0.5485, 0.352, 0.8616], ["O", 0.8891, 0.2809, 0.5539], ["O", 0.468, 0.9277, 0.4685], ["O", 0.5345, 0.7522, 0.9556], ["O", 0.3505, 0.9837, 0.623], ["O", 0.8345, 0.4042, 0.6295], ["Ga", 0.934, 0.9078, 0.8339], ["O", 0.1725, 0.776, 0.7549], ["O", 0.1906, 0.1312, 0.8632], ["Ga", 0.8723, 0.3797, 0.5066], ["O", 0.5187, 0.2556, 0.9439], ["Ga", 0.0922, 0.2483, 0.8389], ["O", 0.9263, 0.4209, 0.6988], ["Ga", 0.0756, 0.0874, 0.9109], ["Ga", 0.6139, 0.0759, 0.7528], ["Hf", 0.1575, 0.523, 0.8942], ["O", 0.3768, 0.9235, 0.7185], ["Ga", 0.3041, 0.3268, 0.5146], ["O", 0.5471, 0.9804, 0.6698], ["Ga", 0.3836, 0.5501, 0.7517], ["O", 0.2265, 0.6311, 0.8353], ["Hf", 0.8375, 0.2732, 0.6736], ["O", 0.1335, 0.3266, 0.7058], ["O", 0.3219, 0.4633, 0.6216], ["Ga", 0.9993, 0.8755, 0.5794], ["O", 0.5519, 0.5309, 0.482], ["O", 0.5195, 0.5281, 0.571], ["O", 0.24, 0.0709, 0.7806], ["O", 0.7018, 0.3535, 0.7122]]}, "definitions": "The barrier for holes is the channel's valence edge less the insulator's, and that for electrons is the insulator's conduction edge less the channel's. By our own rule, the glass's valence edge passes over one filled level for every 20 anions, which in oxides usually puts it 0.2 to 0.7 eV under the highest, and with nitrogen can put it further. Its conduction edge passes over up to as many empty levels that are spread over fewer than ten atoms.", "run_times": ["r²SCAN and HSE06 on the channel's crystal in our DFT code (8 atoms): 41 s on 16 vCPUs (AMD EPYC).", "melt, quench and vibrations of the glass with PET-MAD, 6 runs (108 atoms): 5,828 to 6,264 s each on 4 vCPUs (AMD EPYC).", "r²SCAN relaxation of the glass in our DFT code, 6 runs (108 atoms): 236 to 1,474 s each on 16 vCPUs (AMD EPYC, Intel Xeon).", "levels of the glass in our DFT code, once with HSE06 and twice with dielectric-dependent PBE0, 6 runs (108 atoms): 441 to 980 s each on 16 vCPUs (AMD EPYC, Intel Xeon).", "melt and quench of the insulator on the channel with PET-MAD, 10 runs (243 atoms): 698 to 1,610 s each on 16 vCPUs (AMD EPYC, Intel Xeon).", "r²SCAN relaxation of the stack in our DFT code, 10 runs (243 atoms): 259 to 1,030 s each on 16 vCPUs (AMD EPYC, Intel Xeon)."]}